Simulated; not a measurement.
{"formula": "TaIrB3", "space_group": "Cmcm", "property": "plasma frequency and Fermi velocity", "method": {"name": "r²SCAN", "program": "The DFT code and BoltzTraP2 26.3.1", "known_error": "In our tests on 28 metals, its plasma frequencies missed the measured ones by 13% in the median and were mostly too high, most of all in the magnets Fe and FeSn, at 1.7 and 2.6 times the measured."}, "notes": ["BoltzTraP2 interpolated the bands from 943 irreducible k-points. The sums over the Fermi surface are at 300 K, without spin–orbit coupling. The plasma frequency is Drude's, unscreened. All electrons are taken to have one mean free path λ, which isn't calculated. Correlations that make electrons heavier are left out."], "values": {"plasma_frequency_eV": 4.64, "rms_fermi_velocity_1e5_m_per_s": 5.71, "resistivity_times_mean_free_path_1e-16_ohm_m2": 13.9, "lowest_plasma_frequency_eV": 3.35, "highest_plasma_frequency_eV": 5.53, "resistivity_times_mean_free_path_along_best_axis_1e-16_ohm_m2": 10.3, "resistivity_times_mean_free_path_along_worst_axis_1e-16_ohm_m2": 26.2}, "structure": {"cell": {"a": 3.303, "b": 18.235, "c": 3.165}, "sites": [["Ta", "4c", 0, 0.0731, 0.25], ["Ir", "4c", 0, 0.7971, 0.25], ["B", "4c", 0, 0.3765, 0.25], ["B", "4c", 0, 0.4752, 0.25], ["B", "4c", 0, 0.6774, 0.25]], "relaxed_in": "r²SCAN", "starting_structure": "a calculated one from the Alexandria database"}, "ground_state": {"method": "r²SCAN", "program": "dft", "energy_above_hull_meV_per_atom": 91, "magnetic_order": "none"}, "notes_on_the_results": {"notes": ["The plasma frequency is 5.53 eV along c, 4.78 along a and 3.35 along b, with a root mean square of 4.64. On their own k-mesh, these sums have 0.24 states per eV and atom at the Fermi level.", "The resistivity times λ is 10.3 × 10⁻¹⁶ Ω m² along c, 12.6 along a and 26.2 along b, with a harmonic mean of 13.9."]}, "run_times": {"this_property": ["r²SCAN single point with band energies, 5 runs (10 atoms, 528 k-points): from 8 s (bands at 146 k-points) to 12 s (bands at 943 k-points) on 16 vCPUs (AMD EPYC), summing to 49 s.", "BoltzTraP2, band interpolation and Boltzmann transport, 3 runs (10 atoms, 4 bands): from 5 s (371 irreducible k-points) to 10 s (943 irreducible k-points) on 4 vCPUs (AMD EPYC), summing to 21 s.", "Together these used 14 vCPU-minutes."]}}